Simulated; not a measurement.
{"material": "amorphous Si₇₁Al₂₃B₆ oxide", "nominal_atomic_percent": {"Al": 8.06, "B": 2.1, "O": 64.97, "Si": 24.87}, "how_its_cells_were_made": "The learned potential PET-MAD-S 1.6 cooled 6 melts of about 100 atoms (starting temperature 4200 to 4500 K) at 120 K/ps, with its pressure corrected to DFT's, to 45% of their starting temperature, and then to 300 K in a few ps. VASP, in r²SCAN+rVV10 without spin, then relaxed each glass's atoms and volume at 0 K. Springs kept the hot anions from pairing. So fast a quench leaves more disorder than a real glass has, and the composition may really crystallise or unmix.", "cell": "Number 6 of 6. One cell's values scatter about the glass's.", "atoms_in_the_cell": {"Al": 8, "B": 2, "O": 65, "Si": 25}, "structure": {"method": "A learned potential's quench, last relaxed in r²SCAN+rVV10 by our DFT code.", "cubic_cell_side_angstrom": 11.376, "positions_angstrom": {"Al": [[3.01, 1.99, 8.97], [10.45, 11.01, 2.63], [10.93, 1.77, 4.77], [1.24, 11.31, 7.16], [3.02, 8.12, 0.45], [4.62, 7.41, 6.0], [10.08, 5.23, 0.55], [10.25, 8.99, 4.6]], "B": [[5.64, 8.26, 0.8], [10.1, 9.98, 7.32]], "O": [[0.74, 0.75, 5.64], [9.53, 1.58, 10.12], [2.91, 7.63, 5.56], [5.63, 9.52, 1.27], [5.15, 11.26, 10.78], [5.27, 6.31, 4.86], [9.47, 3.71, 0.17], [6.83, 4.97, 7.32], [4.88, 4.29, 3.12], [2.38, 4.3, 3.83], [4.96, 3.25, 0.14], [6.61, 2.32, 6.79], [10.11, 5.81, 6.8], [1.69, 10.02, 5.87], [9.96, 0.21, 1.12], [9.28, 4.16, 8.99], [11.14, 10.64, 7.77], [0.06, 3.35, 4.74], [8.99, 6.24, 1.35], [6.96, 7.64, 0.53], [7.79, 11.27, 11.07], [0.17, 7.98, 5.89], [2.97, 2.93, 1.78], [8.85, 3.57, 6.46], [11.32, 3.62, 7.6], [5.07, 10.98, 4.19], [4.82, 6.71, 7.6], [9.71, 10.1, 5.95], [0.14, 0.78, 3.39], [0.21, 5.83, 4.45], [9.14, 10.27, 3.64], [10.16, 10.36, 10.29], [4.65, 7.51, 0.4], [9.39, 9.11, 8.08], [2.74, 2.06, 10.7], [6.76, 0.36, 8.67], [6.62, 9.32, 9.85], [4.34, 0.41, 1.86], [1.04, 5.84, 8.53], [5.35, 9.0, 5.95], [7.27, 3.0, 10.2], [8.94, 8.02, 10.38], [2.27, 0.65, 8.21], [2.16, 6.97, 1.43], [9.52, 7.43, 4.65], [2.54, 11.12, 3.64], [6.87, 4.18, 4.81], [3.12, 9.82, 0.49], [2.75, 4.71, 11.31], [1.9, 8.32, 7.89], [5.37, 4.82, 9.48], [6.79, 6.02, 2.78], [6.84, 5.06, 0.3], [1.78, 4.84, 6.25], [0.19, 9.79, 3.69], [11.35, 8.07, 9.59], [5.06, 0.18, 6.73], [4.72, 2.03, 8.62], [0.26, 5.63, 0.12], [9.3, 1.19, 4.99], [2.45, 3.55, 8.46], [7.24, 10.83, 5.53], [3.87, 2.0, 3.98], [2.23, 7.18, 10.39], [6.96, 6.79, 9.22]], "Si": [[6.08, 4.01, 10.68], [8.9, 3.09, 10.19], [5.93, 5.22, 3.95], [1.81, 5.95, 0.23], [7.22, 3.75, 6.34], [7.35, 7.95, 10.21], [1.37, 4.42, 7.76], [5.63, 10.52, 5.63], [1.76, 8.41, 6.26], [1.3, 7.34, 9.03], [7.4, 6.13, 1.33], [9.86, 4.31, 7.47], [3.33, 3.2, 0.24], [1.14, 4.53, 4.81], [5.92, 5.84, 8.35], [5.75, 1.27, 7.72], [10.62, 6.6, 5.48], [3.97, 0.48, 3.43], [3.55, 3.4, 3.2], [4.49, 10.64, 0.75], [1.15, 11.03, 4.4], [6.57, 10.96, 10.07], [10.01, 8.93, 9.59], [8.69, 11.1, 5.02], [9.38, 0.21, 11.0]]}}, "density": {"method": "The volume that VASP's r²SCAN+rVV10 gave after the learned potential's quench.", "known_error": "It was 4% from the measured density (root mean square) in 45 oxide glasses and dense films.", "g_per_cm3": 2.23}, "thermal_conductivity": {"method": "Calculated by the harmonic theory of Allen and Feldman, in r²SCAN+rVV10 without spin, by our plane-wave PAW DFT code. That relaxed the cell's atoms again at its volume, to 0.003 eV/Å, and found its force constants by perturbation theory, at 500 eV and Γ. They were interpolated to 4×4×4 wavevectors, with the long-ranged forces of the Born charges. A mode's diffusivity sums its couplings to the others by the heat flux, and we gave that sum's delta function a Gaussian's standard deviation of 1.5 meV, which is four spacings of the lower half of the modes. The modes have Bose–Einstein statistics, and the structure is frozen at every temperature. Anharmonicity, the long free paths of sound waves, any electrons' heat and a film's interfaces are left out.", "known_error": "It usually reads low, and it failed its check on films. For about 55 bulk oxide glasses at room temperature, it gave a median 0.8 of the measured value, and 0.65 to 1.1 for eight in ten. About a quarter of those were measured as diffusivities, which we multiplied by our own heat capacities. For 19 oxide and nitride films the median was 0.8 too, but that range was 0.5 to 1.6, and it predicted the changes between one laboratory's films no better than assuming none. In–Zn and In–Ga–Zn oxides read 0.45 to 0.75, and no oxide of Hf or Zr could be checked. Other temperatures are nearly unchecked, and the cold values can be much lower still, as Si₃N₄'s was at 100 K.", "at_300_k_w_per_m_k": 0.894, "along_x_y_and_z_at_300_k_w_per_m_k": [0.919, 0.952, 0.81], "by_temperature_w_per_m_k": {"100 K": 0.448, "150 K": 0.62, "200 K": 0.74, "250 K": 0.828, "300 K": 0.894, "400 K": 0.984, "500 K": 1.04, "600 K": 1.08}}, "dielectric_response": {"method": "Perturbation theory in r²SCAN+rVV10 by our DFT code, on a shifted 2×2×2 mesh, with the ions' part from the harmonic modes at Γ. One soft mode can dominate that part in a cell.", "known_error": "These weren't themselves checked against measurements. In 356 oxide cells both constants were a median 2% above those of a method in VASP, whose static constant erred by about 25% against measured oxides. That one was 1.6 to 1.8 times too high for five of nine films with much La or Zr, and only 0.4 to 0.6 of the four highest measured constants, those of Nb₂O₅, SrTa₂O₆, LaLuO₃ and a bismuth borate.", "electronic_dielectric_constant": 2.18, "static_dielectric_constant": 4.07, "mean_born_charges_e": {"Al": 2.56, "B": 1.97, "O": -1.61, "Si": 3.2}}, "run_times": ["r²SCAN+rVV10 relaxation, perturbation theory with a field and Allen–Feldman sums in our DFT code (100 atoms): 509 s on 16 vCPUs (AMD EPYC)."]}